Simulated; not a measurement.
{"formula": "K2CoO2", "space_group": "P2_1/c", "property": "relaxed structure and formation energy", "method": {"name": "r²SCAN+U (U = 2.3 eV on Co)", "program": "dft", "known_error": "On oxides and halides with a U in our tests, it missed measured formation enthalpies by 0.03 eV per atom and volumes by 1% on average. Its competing phases and elements may have used any of our builds. Put on one zero, their energies agreed within 0.13 meV per atom in nine of ten, but about one magnetic run in fifty ended in another state."}, "notes": ["A learned potential took the relaxation's first steps, and DFT finished it. No distortion of lower symmetry was looked for, except any that an order of spins or orbitals brings, so the crystal may be unstable against one.", "The hull is built from a list of measured and predicted phases of these elements, in the same method. Most of those were relaxed by a learned potential and then loosely by DFT, which in a few left the potential's cell as it was.", "The energies of the metals with a U, and of O₂, F₂ and Cl₂, each have a shift that is fitted to measured formation enthalpies.", "A label such as K1 counts that element's sites, in the structure's order.", "The formation energy is relative to bcc K, Co's fitted energy and O₂'s fitted energy.", "In our tests on oxides, the gap in r²SCAN with a U missed measured ones by 0.5 eV on average, and was about as often too wide as too narrow.", "r²SCAN+U can choose the wrong magnetic order, or give one to a crystal that really has none."], "caution": "Some of these results are doubtful; see the notes after them.", "structure": {"cell": {"a": 6.532, "b": 9.474, "c": 6.896, "beta": 116.74}, "sites": [["K", "4e", 0.2172, 0.0851, 0.3968], ["K", "4e", 0.2508, 0.7375, 0.6392], ["Co", "4e", 0.3025, 0.0677, 0.9045], ["O", "4e", 0.0447, 0.1518, 0.7253], ["O", "4e", 0.4885, 0.0175, 0.1962]], "relaxed_in": "r²SCAN+U (U = 2.3 eV on Co)", "before_relaxation": {"source": "a calculated one from the Materials Project", "space_group": "P2_1/c", "cell": {"a": 6.636, "b": 9.587, "c": 7.053, "beta": 117.65}, "sites": [["K", "4e", 0.2184, 0.0858, 0.3985], ["K", "4e", 0.2459, 0.736, 0.6347], ["Co", "4e", 0.3059, 0.0668, 0.9058], ["O", "4e", 0.0478, 0.1504, 0.7303], ["O", "4e", 0.4889, 0.0175, 0.1955]]}}, "values": {"formation_energy_eV_per_atom": -1.364, "energy_above_hull_meV_per_atom": 7, "band_gap_eV": 2.68, "gap_is_direct": true, "least_direct_gap_eV": 2.68, "density_g_per_cm3": 2.95, "volume_Å3_per_atom": 19.05, "magnetic_order": "antiferromagnetic", "kind_of_order_is_decided_in_this_method": true, "net_moment_μB_per_formula_unit": 0.0, "dimensions_of_bonding": 3, "is_polar": false, "nearest_neighbours_Å": {"Co–O": 1.77, "K–O": 2.6}, "neighbours": {"K1": "5 O (1 at 2.72, 3 at 2.77 and 1 at 3.02 Å)", "K2": "4 O (1 at 2.60, 1 at 2.62 and 2 at 2.80 Å) [KO₄, with angles of 96 to 127°]", "Co": "3 O (1 at 1.77, 1 at 1.88 and 1 at 1.96 Å) [CoO₃, flat, with angles of 93, 122 and 144°]", "O1": "1 Co at 1.77 Å and 5 K at 2.60 to 3.02 Å", "O2": "2 Co at 1.88 and 1.96 Å (87° apart) and 4 K (2 at 2.77 and 2 at 2.80 Å)"}, "shortest_distances_of_other_pairs_Å": {"Co–Co": 2.64, "K–Co": 3.29, "K–K": 3.4}, "lowest_mixture_of_other_formulas": [{"formula": "K3CoO3", "space_group": "C2/m", "share_of_atoms": 0.933, "formation_energy_eV_per_atom": -1.468, "structure_is_by_analogy": true}, {"formula": "Co", "share_of_atoms": 0.067}], "energy_above_that_mixture_meV_per_atom": 7}, "notes_on_the_results": {"notes": ["Through its 3 O, Co shares an edge with 1 Co. That count leaves out K.", "Another structure of this formula, one built by analogy with a form of K₂NiO₂, in space group I4/mmm, lies 25 meV per atom above the crystal.", "The relaxed crystal is itself among the listed phases, one from the Materials Project, and the Materials Project or the COD lists a sample in its space group.", "The lowest calculated mixture of competing phases rests on the fitted energy of Co, with which that metal's compounds are usually off by 0.1 eV for each of its atoms, and seldom by over 0.3. Alloys and other metal-rich compounds of Co are left out in r²SCAN+U, and one of them might lower the mixture.", "Occupations of the d shells' natural orbitals, out of 1 for each spin, with U = 2.3 eV on Co: Co, majority 1.00 × 2, 0.99 × 2, 0.93 and minority 0.99, 0.87, 0.26, 0.14, 0.12.", "The electrons with a U may settle in several states, and this is the lowest that a search found in this cell.", "The band gap is direct, at Γ."]}, "run_times": {"relaxation_and_ground_state": ["r²SCAN+U single point, 11 runs (20 atoms): from 14 s (24 k-points, light settings) to 52 s (24 k-points, spin-polarised) on 4 vCPUs (AMD EPYC), summing to 5.6 min.", "r²SCAN+U single point, 12 runs (spin-polarised): from 10 s (40 atoms, 12 k-points, light settings) to 43 s (20 atoms, 96 k-points) on 16 vCPUs (AMD EPYC), summing to 3.6 min.", "r²SCAN+U search for the lowest filling of the orbitals, 2 runs (20 atoms, 8 k-points, spin-polarised, light settings): 36 s to 4.4 min each on 4 vCPUs (AMD EPYC).", "r²SCAN+U relaxation, 2 runs (20 atoms, 24 k-points, spin-polarised): 23 s (5 steps) and 28 s (6 steps) on 16 vCPUs (AMD EPYC).", "r²SCAN+U single point with band energies, 2 runs (20 atoms, 96 k-points, spin-polarised): 38 s (bands at 5 k-points) and 72 s (bands at 86 k-points) on 16 vCPUs (AMD EPYC).", "Together these used 2.4 vCPU-hours."]}}